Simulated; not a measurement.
{"formula": "Ba3ZnPtO6", "space_group": "R-3c", "property": "point defect", "of": {"defect": "K on Ba's site"}, "method": {"name": "r²SCAN supercell at one k-point, searched from several starting structures in PBEsol, relaxed in VASP, given its energies by single points in our DFT code, corrected for its size, and set against HSE06's band edges", "program": "VASP 6.6.1 for the supercells' structures, with our DFT code for their energies, our DFT code for the band edges and the permittivity, and pydefect 0.10.1 for the correction", "known_error": "Twenty-four acceptors' levels were 0.26 eV from measured ones on average, and mostly too deep, and localised holes were up to 0.8 eV too deep; formation energies were 0.5 eV off for Schottky and Frenkel pairs, nearly all in halides, and a like calculation of neutral oxygen vacancies was 0.8 eV off. All those tests but the oxygen vacancies' had VASP's energies for the supercells, and not our DFT code's. The cells weren't relaxed again in our DFT code, which would usually change the energies only slightly. A capture's relaxation and emission peak are more sensitive to that."}, "notes": ["Charges from +1 to −1 were calculated, in a supercell of 66 atoms whose images lie 10.1 Å apart. There, at one mean-value k-point, away from Γ, VASP relaxed nine defect structures with PBEsol, and then, with r²SCAN, the best at each charge that the defect held. A relaxation stops, often at its first step in the second functional, once it is predicted to gain under 4 meV more in the first or 8 meV in the second, and that gain is counted. One that runs out of steps may have up to 50 meV left. The size correction (after Kumagai and Oba) uses a static permittivity of 15.1 to 15.2 by axis.", "Only the nearest neighbours are listed, so longer bonds may be left out. In such a compound of Pt, HSE06's gap may be too wide as well as too narrow, and the levels' depths err with it. The edges' error also passes into the formation energies of charged states, and of those with a shallow or localised carrier.", "The remaining notes are on the crystal's structure and ground state.", "In our tests on compounds of Rh, Ir, Pd, Pt or Au with oxygen or a halogen, the gap in r²SCAN was typically 30 to 50% narrower than HSE06's, which may itself be too wide.", "With spin–orbit coupling a gap in r²SCAN is usually too narrow, so it needn't be nearer the real one than the gap without."], "caution": "Some of these results are doubtful; see the notes after them.", "values": {"host_band_gap_eV": 4.31, "stable_charges": [0, -1], "further_charges_may_be_stable": true, "transition_levels": [{"charges": "0/-1", "above_valence_band_eV": 0.65, "below_conduction_band_eV": 3.66, "kind": "hole localised at the defect"}], "formation_energy_with_fermi_level_at_valence_band_top_eV": {"0": 0.68, "-1": 1.33}, "formation_energy_with_fermi_level_in_mid_gap_eV": -0.83, "growth_for_these_energies": {"favours_the_defect": "most", "chemical_potentials_from_elements_at_0_K_eV": {"K": -1.48, "Ba": -4.62}, "in_equilibrium_with": ["O₂ gas at 1000 K and 1 bar", "solid K₂PtO₃ (structure by analogy)", "solid K₄PtO₄ (structure by analogy)", "solid K₂Zn₃O₄ from the Materials Project"]}, "unpaired_electrons": {"0": 1, "-1": 0}, "capture_of_a_carrier": {"charge_before": 0, "captures": "electron", "zero_phonon_line_eV": 3.66, "relaxation_energy_eV": 0.6, "mean_phonon_energy_meV": 64, "huang_rhys_factor": 9.3, "classical_barrier_to_nonradiative_capture_eV": 3.93, "emission_peak_if_radiative_eV": 3.06, "emission_width_at_300_K_eV": 0.5}}, "structure": {"cell": {"a": 10.118, "c": 11.49}, "sites": [["Ba", "18e", 0.3621, 0, 0.25], ["Zn", "6a", 0, 0, 0.25], ["Pt", "6b", 0, 0, 0], ["O", "36f", 0.0161, 0.1619, 0.3856]], "relaxed_in": "r²SCAN", "starting_structure": "a guess, made by putting other elements into another crystal's structure, and relaxing or resizing it with learned potentials"}, "ground_state": {"method": "r²SCAN", "program": "our DFT code", "energy_above_hull_meV_per_atom": 0, "magnetic_order": "none"}, "notes_on_the_results": {"notes": ["Aligned by the mean electrostatic potential, HSE06's valence-band top lies 0.87 eV below r²SCAN's, and its conduction-band bottom 0.49 eV above r²SCAN's, whose gap is 2.94 eV with the supercell's settings. These values leave out spin–orbit coupling, which narrows the ground state's gap by 0.10 eV. Unless it is said below, a deep level stays put while those edges move, so its depth changes by that edge's shift.", "The formation energies and levels are from single points in our DFT code with r²SCAN, at the same k-point, on the structures that VASP relaxed: the perfect cell's and the defect's at charges of +1 and −1, and also as the trapped hole distorts it. The elements' energies are our DFT code's too, as the chemical potentials are. The structures, the spins, the orbitals that decide which states count and the relaxation that follows a capture are VASP's. So are r²SCAN's own gap and band edges above, and the energy by which the perfect crystal traps a carrier, which therefore compares only roughly with the energies here.", "At the level (0/−1) the hole is localised on a single Pt (one with 6 O neighbours). Its energy is taken from the orbital that it empties, in the distorted cell with that orbital filled, since r²SCAN would spread it out, and moves with the valence-band top from r²SCAN to HSE06. It isn't known whether the defect can turn positive, since no starting structure put a second hole into the first one's distortion.", "At a charge of −1, it has 8 O at 2.68 to 2.89 Å, where Ba had 8 O at 2.62 to 2.85 Å. At a charge of 0 the defect has the localised hole. 48% of its orbital is on one Pt, with 25% in all on two O nearby. The Pt's 6 bonds to O, of 2.05 Å, shorten by between 0.01 and 0.08 Å.", "At a charge of 0 the defect can capture an electron from the conduction-band bottom, which frees 3.66 eV. The atoms then move, by 1.8 amu^½ Å in mass-weighted distance, and give 0.60 eV to phonons, so the emission peaks at 3.06 eV. Of that relaxation, 0.27 eV is the correction for the cell's size, mostly for the ions' polarisation beyond it. The motion and its forces are only those within the cell. By the forces that set off that motion, the phonons' mean energy is 64 meV, and so the Huang–Rhys factor is 9.3. That makes the band 0.46 eV wide at half its height in the cold, and 0.50 eV at 300 K. The two states' parabolas cross 3.9 eV up, which is the classical barrier to capture without light. Any error in HSE06's gap passes into these energies. Stiff modes rule the phonons' mean energy, so the Huang–Rhys factor is a lower bound. The electron is taken from its band's edge, though by this method it first traps itself in this crystal, by 1.22 eV, which would lower the zero-phonon line by as much. In our tests in GaN, this method's emission peaks were 0.15 to 0.9 eV too low.", "By this method a hole also traps itself in the perfect crystal, by 0.35 eV, so no more than the rest of its depth binds it to the defect.", "With the Fermi level at the valence-band top, the formation energy is 1.80 eV at a charge of +1. By these runs that charge is never stable, and in a larger cell the defect may not keep it.", "O₂ is taken as no richer than at 1000 K and 1 bar, and all else is at 0 K. With the Fermi level less than 2.98 eV below the conduction-band bottom its energy is below zero, so it would form until it had pushed the Fermi level back."]}, "run_times": {"this_property": ["Our DFT code, r²SCAN single point (22 atoms, 32 k-points): 15 s on 4 vCPUs (Intel Xeon).", "Our DFT code, HSE06 single point with band energies (22 atoms, 3×3×3 k-mesh, bands at 1 k-point): 57 s on 16 vCPUs (Intel Xeon).", "Our DFT code, r²SCAN single point with band energies (22 atoms, 54 k-points, bands at 4 k-points): 23 s on 4 vCPUs (Intel Xeon).", "Our DFT code, r²SCAN DFPT Γ-point phonons, permittivity and Born charges with their ground state (22 atoms, 32 k-points, further k-points of its own for the field's response): 36 s on 16 vCPUs (AMD EPYC).", "pydefect, finite-size charge corrections, 15 runs: 2 to 4 s each on 4 vCPUs (AMD EPYC), summing to 38 s.", "Our DFT code, r²SCAN single point, 4 runs (66 atoms, 1 k-point): from 23 s (charged cell) to 27 s on 4 vCPUs (Intel Xeon), summing to 1.7 min.", "Our DFT code, r²SCAN single point with band energies (22 atoms, 54 k-points, bands at 13 k-points): 20 s on 4 vCPUs (Intel Xeon).", "Its runs, timed or not, include those on the perfect crystal, and any on an element, but not those behind its hull of competing phases."]}}